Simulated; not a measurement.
{"formula": "KAgHfTe2Se", "space_group": "P2_1/m", "property": "point defect", "of": {"defect": "F on Se's site"}, "method": {"name": "r²SCAN+rVV10 supercell at one k-point, searched from several starting structures in PBEsol, corrected for its size, and set against HSE06's band edges", "program": "VASP 6.6.1, with our DFT code for the band edges and the permittivity, and pydefect 0.10.1 for the correction"}, "notes": ["F₂ is taken as no richer than at 1000 K and 1 bar, and all else is at 0 K.", "Only the nearest neighbours are listed, so longer bonds may be left out.", "The remaining notes are on the crystal's structure and ground state.", "r²SCAN+rVV10 puts Cu's and Ag's filled d levels too high, so such a compound's gap is typically 0.6 to 1.1 eV too narrow, and can close."], "caution": "Some of these results are doubtful; see the notes after them.", "values": {"host_band_gap_eV": 0.62, "stable_charges": [1, 0], "transition_levels": [{"charges": "+1/0", "above_valence_band_eV": 0.59, "below_conduction_band_eV": 0.03, "kind": "shallow donor"}], "formation_energy_with_fermi_level_at_valence_band_top_eV": {"+1": 1.16, "0": 1.74}, "formation_energy_with_fermi_level_in_mid_gap_eV": 1.47, "growth_for_these_energies": {"favours_the_defect": "most", "chemical_potentials_from_elements_at_0_K_eV": {"F": -4.77, "Se": -1.5}, "in_equilibrium_with": ["elemental Ag", "solid KAgHfTe₃ from OQMD", "solid KHfSe₂F (structure by analogy)"]}}, "structure": {"cell": {"a": 8.557, "b": 4.096, "c": 10.297, "beta": 109.94}, "sites": [["K", "2e", 0.2404, 0.25, 0.2254], ["Ag", "2e", 0.4261, 0.25, 0.8989], ["Hf", "2e", 0.8219, 0.25, 0.3454], ["Te", "2e", 0.4067, 0.25, 0.6268], ["Te", "2e", 0.7803, 0.25, 0.0597], ["Se", "2e", 0.9594, 0.25, 0.627]], "relaxed_in": "r²SCAN+rVV10", "starting_structure": "a calculated one from the Open Quantum Materials Database"}, "ground_state": {"method": "r²SCAN+rVV10", "program": "our DFT code", "energy_above_hull_meV_per_atom": 0, "magnetic_order": "none"}, "notes_on_the_results": {"notes": ["Charges from +1 to −1 were calculated, in a supercell of 48 atoms whose images lie 10.9 Å apart. There, at one mean-value k-point, away from Γ, VASP relaxed ten defect structures with PBEsol, and then, with r²SCAN+rVV10, the best at each charge that the defect held. A relaxation stops, often at its first step in the second functional, once it is predicted to gain under 4 meV more in the first or 8 meV in the second, and that gain is counted. One that runs out of steps may have up to 50 meV left. The size correction (after Kumagai and Oba) uses a static permittivity of 9 to 25 by axis, from our DFT code's perturbation theory with r²SCAN. That functional gives this crystal a direct gap of only 0.35 eV, so the permittivity is a rough one, from a coarse k-mesh that avoids the points of high symmetry.", "Aligned by the mean electrostatic potential, HSE06's valence-band top lies 0.20 eV below r²SCAN+rVV10's, and its conduction-band bottom 0.16 eV above r²SCAN+rVV10's, whose gap is 0.27 eV with the supercell's settings. These values leave out spin–orbit coupling, which narrows the ground state's gap by 0.04 eV. Unless it is said below, a deep level stays put while those edges move, so its depth changes by that edge's shift.", "The level (+1/0) is shallow: no deeper state of its electron was found by a search that began in PBEsol, and a hydrogen-like model with a calculated band mass of 0.52 free-electron masses binds it by roughly 0.033 eV.", "At a charge of +1, it has 2 Hf at 2.15 to 2.24 Å and 1 K at 3.38 Å, where Se had 3 Hf at 2.73 Å and 2 K at 3.35 Å (of which 1 K is now 4.13 Å away and 1 Hf is now 3.51 Å away), and lies 0.8 Å off the site.", "At a charge of −1 the extra electrons spread widely from each of the search's usual starting structures that settled in PBEsol, whose conduction band lies too low. So four distorted starting structures were relaxed again at a k-point where that band lies 0.08 eV higher. None gave a settled structure with those electrons localised in the gap. A DX centre isn't ruled out."], "on_the_method": {"known_error": "Twenty donors' levels were 0.15 eV from measured ones on average, but the seven deeper than 0.1 eV were 0.4 off and the worst 1.4; formation energies were 0.5 eV off for Schottky and Frenkel pairs, nearly all in halides, and a like calculation of neutral oxygen vacancies was 0.8 eV off."}}, "run_times": {"this_property": ["Our DFT code, r²SCAN single point, 2 runs (12 atoms): 18 s (32 k-points) and 43 s (120 k-points) on 4 vCPUs (Intel Xeon).", "Our DFT code, r²SCAN single point with band energies, 2 runs (12 atoms, 72 k-points): 15 s (bands at 120 k-points) and 21 s (bands at 37 k-points) on 16 vCPUs.", "Our DFT code, r²SCAN single point with band energies (12 atoms, 70 k-points, bands at 4 k-points): 27 s on 4 vCPUs (Intel Xeon).", "Our DFT code, HSE06 single point with band energies, 2 runs (12 atoms, 48 k-points): 6.0 min (bands at 3 k-points) and 6.5 min (bands at 5 k-points) on 16 vCPUs (Intel Xeon).", "Our DFT code, HSE06 single point (12 atoms, 48 k-points): 2.9 min on 16 vCPUs (Intel Xeon).", "Our DFT code, r²SCAN DFPT permittivity and Born charges with their ground state (12 atoms, 30 k-points): 5.8 min on 16 vCPUs (Intel Xeon).", "Our DFT code, r²SCAN DFPT Γ-point phonons with their ground state (12 atoms, 30 k-points): 23 min on 16 vCPUs (Intel Xeon).", "pydefect, finite-size charge corrections, 9 runs: 2 to 3 s each on 4 vCPUs, summing to 20 s.", "Its runs, timed or not, include those on the perfect crystal, and any on an element, but not those behind its hull of competing phases."]}}